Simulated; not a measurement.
{"formula": "ZrSe2", "space_group": "P2_1/m", "property": "lattice thermal conductivity", "of": {"temperature_K": 300}, "method": {"name": "the phonons' Boltzmann equation with three-phonon, four-phonon and isotope scattering, and wave-like tunnelling between branches, on forces from r²SCAN", "program": "The DFT code, phono3py 4.13 and FourPhonon 1.3, with our own scripts for the force constants", "known_error": "In our test of r²SCAN near 300 K on 44 crystals that are bonded in three dimensions, it lay typically 13% above single crystals' measured values and 50% above polycrystals', and one in ten was off by a factor of 2."}, "notes": ["The conductivity is a mean over directions, for the perfect lattice as it is at 0 K, whether or not that survives to this temperature.", "The force constants were fitted to the forces in 244 randomly displaced supercells, with Born charges found by perturbation theory with r²SCAN.", "The strongest bonds set the cubic forces' share, which says little of a loosely held atom.", "The carriers' medians are weighted by the heat that each mode carries, and that of the free path needn't be the product of the other two. These medians follow whichever modes still carry the heat, so more scattering can raise them.", "Branches are counted from the lowest at each wavevector.", "The phonons' mesh has 1,989 wavevectors, and a listed mode's share of the heat is that of all its equivalent wavevectors together. The modes nearest Γ also stand for the longer waves that the mesh misses, so their shares, and those of the lowest frequencies, depend on the mesh.", "Tunnelling between branches is in the conductivity, and is left out of the shares of the heat and of the medians.", "The grains' walls are taken to scatter every phonon. The values by axis within one grain include tunnelling.", "An element's sites are numbered in the order in which the structure lists them.", "Wavevectors q are in the reciprocal axes of the conventional cell."], "structure": {"cell": {"a": 5.414, "b": 3.97, "c": 6.935, "beta": 107.93}, "sites": [["Zr", "2e", 0.1346, 0.25, 0.2737], ["Se", "2e", 0.7232, 0.25, 0.4308], ["Se", "2e", 0.7281, 0.25, 0.9352]], "relaxed_in": "r²SCAN", "starting_structure": "a calculated one from the Alexandria database"}, "values": {"conductivity_W_per_m_K": 5.4, "conductivity_by_axis_W_per_m_K": {"a": 3.6, "b": 5.9, "c": 6.7}, "principal_conductivities_W_per_m_K": [3.5, 5.9, 6.8], "isotopically_pure_conductivity_W_per_m_K": 5.5, "conductivity_in_100_nm_grains_W_per_m_K": 3.5, "conductivity_by_axis_within_one_100_nm_grain_W_per_m_K": {"a": 2.4, "b": 3.9, "c": 4.4}, "frequency_below_which_heat_is_carried_in_100_nm_grains_cm-1": {"50%": 67, "90%": 156}, "percent_of_heat_by_the_lowest_three_branches_in_100_nm_grains": 65, "lattice_thermal_diffusivity_mm2_per_s": 3.2, "isochoric_heat_capacity_MJ_per_m3_K": 1.67, "heat_carriers": {"median_free_path_nm": 32, "median_speed_km_per_s": 2.3, "median_lifetime_ps": 13, "percent_of_heat_capacity_that_carries_half_the_heat": 1.6}, "frequency_below_which_heat_is_carried_cm-1": {"50%": 54, "90%": 135}, "percent_of_heat_by_frequency_cm-1": {"0 to 20": 11, "20 to 40": 26, "40 to 60": 22, "60 to 80": 16, "80 to 100": 10, "100 to 120": 4, "120 to 140": 2, "140 to 160": 3, "160 to 180": 2, "over 180": 4}, "percent_of_heat_by_branch": {"1": 19, "2": 30, "3": 27, "4": 6, "5": 5, "6": 2, "7 to 18": 11}, "modes_that_carry_the_most_heat": [{"branch": 3, "at": "q = (0, 0, 1/9)", "equivalent_wavevectors": 2, "frequency_cm-1": 28, "speed_km_per_s": 5.0, "lifetime_ps": 100, "percent_of_heat": 2.9}, {"branch": 3, "at": "q = (0, 1/17, 0)", "equivalent_wavevectors": 2, "frequency_cm-1": 20, "speed_km_per_s": 4.1, "lifetime_ps": 140, "percent_of_heat": 2.3}, {"branch": 3, "at": "q = (0, 1/17, 1/9)", "equivalent_wavevectors": 4, "frequency_cm-1": 32, "speed_km_per_s": 4.4, "lifetime_ps": 47, "percent_of_heat": 1.7}, {"branch": 2, "at": "q = (0, 1/17, 1/9)", "equivalent_wavevectors": 4, "frequency_cm-1": 21, "speed_km_per_s": 2.8, "lifetime_ps": 120, "percent_of_heat": 1.7}, {"branch": 2, "at": "q = (0, 1/17, 0)", "equivalent_wavevectors": 2, "frequency_cm-1": 14, "speed_km_per_s": 2.9, "lifetime_ps": 200, "percent_of_heat": 1.6}, {"branch": 2, "at": "q = (1/13, 0, 0)", "equivalent_wavevectors": 2, "frequency_cm-1": 14, "speed_km_per_s": 2.8, "lifetime_ps": 210, "percent_of_heat": 1.5}, {"branch": 2, "at": "q = (1/13, 1/17, −1/9)", "equivalent_wavevectors": 4, "frequency_cm-1": 23, "speed_km_per_s": 2.8, "lifetime_ps": 96, "percent_of_heat": 1.3}, {"branch": 2, "at": "q = (0, 0, 1/9)", "equivalent_wavevectors": 2, "frequency_cm-1": 13, "speed_km_per_s": 2.4, "lifetime_ps": 190, "percent_of_heat": 1.1}], "heat_capacity_weighted_anharmonic_linewidth_percent_of_frequency": 1.2, "cubic_forces_at_classical_thermal_displacements_percent_of_harmonic": 16, "four_phonon_percent_of_heat_carrying_phonons_scattering": 5, "tunnelling_percent_of_conductivity": 2}, "ground_state": {"method": "r²SCAN", "program": "dft", "energy_above_hull_meV_per_atom": 72, "magnetic_order": "none"}, "notes_on_the_results": {"notes": ["The direction of the lowest principal value lies 9° from a.", "The conductivity would be 5% higher without four-phonon scattering, and 2% lower in the relaxation-time approximation.", "Our own correction for the longest sound waves, which phono3py's mesh samples poorly, gives 10% of the conductivity.", "By the fitted force constants, the lowest optical mode at Γ is 90 cm⁻¹, moving the atoms mostly along b, with 52% of its kinetic energy on Zr and 48% on Se (28% on Se1 and 20% on Se2); and the lowest mode of the waves that double the cell, at q = (0, 0, 1/2), is 49 cm⁻¹, moving the atoms mostly along b, with 65% of its kinetic energy on Se (51% on Se1 and 13% on Se2) and 35% on Zr. A mode can be low because its atoms are heavy, so these shares needn't show which atom is held most loosely.", "A separate calculation of its harmonic spectrum, by frozen waves, found no imaginary mode at its own wavevectors.", "The remaining notes are on the crystal's structure and ground state.", "The crystal lies 72 meV per atom above another structure of this formula, one from the Materials Project in space group P-3m1.", "At its size, the gap in r²SCAN is typically 20 to 40% too narrow, by our tests, and can be under half the real one."]}, "run_times": {"this_property": ["Drawing of randomly displaced supercells: 1 s on 4 vCPUs (Intel Xeon).", "r²SCAN single point, 232 runs: from 9 s (18 atoms, 12 k-points) to 40 s (24 atoms, 18 k-points) on 4 vCPUs (AMD EPYC), summing to 84 min.", "r²SCAN single point, 16 runs: from 9 s (30 atoms, 15 k-points) to 20 s (30 atoms, 36 k-points) on 16 vCPUs (AMD EPYC), summing to 3.5 min.", "r²SCAN DFPT permittivity and Born charges with their ground state (6 atoms, 168 k-points, 672-point k-mesh for the density and further k-points of its own for the field's response): 64 s on 16 vCPUs (AMD EPYC).", "phono3py and FourPhonon, phonon Boltzmann transport with three-phonon scattering and randomly sampled four-phonon processes, after a fit of force constants to given forces (6 atoms, 1,989 three-phonon q-points): 5.5 min on 16 vCPUs (AMD EPYC).", "Together these used 8.3 vCPU-hours."]}}